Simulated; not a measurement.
{"material": "amorphous Ga₂O₃ on 3C-SiC", "family": "amorphous insulators on silicon, germanium and other cubic channels", "design": {"channel": "3C-SiC", "host": "Ga", "guest": null, "share": 0.2, "nitrogen": 0}, "what": "one periodic stack of amorphous Ga₂O₃ and 3C-SiC(001), with two interfaces", "formula": "Ga40C60O80Si70", "method": "A stack is periodic, with two abrupt interfaces on 3C-SiC(001), and has no native oxide, interlayer, hydrogen or fixed charge. Both of the channel's faces end in Si. The insulator has just enough extra anions to take the electrons of the faces' cut bonds. The insulator was melted and quenched between the faces by the learned potential PET-MAD, with every mass set to 25 u, under restraints that keep the channel whole, its back bonds free of anions, the anions apart and the film unpolarised. Then r²SCAN relaxed it for up to about eight steps at one k-point, with the channel's inner planes held, and lined up the two sides by the potentials at their atoms. The insulator's edges are medians over 6 cells of the glass alone, which PET-MAD quenched and r²SCAN relaxed. They are from PBE0 with 1/ε∞ of exact exchange, in one snapshot of PET-MAD's zero-point and 300 K vibrations. The channel's edges are HSE06's at r²SCAN's lattice, with the valence edge raised as spin–orbit coupling raises r²SCAN's. The code is our DFT code, but for the channel's lattice and spin–orbit shift and the glass's ε∞, which are VASP's.", "check_against_measurements": {"summary": "This method failed its check, against internal photoemission from one group on 12 channels and photoemission from seven groups on silicon. Between channels, a change in the insulator's conduction edge over the channel's valence edge was 0.68 eV off (root mean square), where 0.5 was allowed and predicting no change gives 0.70. A change of insulator was 0.69 eV off for electrons, against 0.64, and 0.87 for holes, against 0.92. Without silica, both were about twice as far off as predicting no change. Against internal photoemission, the conduction edges of insulators other than silica lay 0.5 eV too low on silicon, on average, and 0.5 eV too high on germanium. Barriers for holes were 0.7 eV too high on average, and Al₂O₃'s and HfO₂'s on silicon 0.9 to 2.3 eV too high. Nine of the alloy channels weren't compared, SiGe among them. The channel's gap, which the barrier for electrons subtracts, is unchecked, as are the density, the permittivity and the bonds.", "properties": {}}, "caveats": ["The potential feels no long-range field, and it sets where the ions near the interface end up, and so the interface's dipole. Melting eight pairs again in r²SCAN moved their mean barriers by up to 0.7 eV, and the standard errors leave that out.", "A stack has a gap if r²SCAN gives it over 0.3 eV at its one k-point. The others are averaged in, and the mean is unsound if they are the majority.", "By our own rule, a cell is partly crystallised if its cations' strongest Bragg peak is over half a perfect crystal's. Glassy ones have 0.15 to 0.4 of it, and some lie between.", "The hybrid's gaps of these glasses can miss those of real films by about 2 eV either way. Silica's is 9.9 eV against a measured 8.9 (Afanas'ev and Stesmans, 2000)."], "this_stack": {"electron_barrier_ev": 0.08, "hole_barrier_ev": 2.385, "r2scan_gap_at_one_k_point_ev": 1.851}, "mean_of_all_stacks": {"electron_barrier_ev": -0.382, "hole_barrier_ev": 2.847, "percent_with_a_gap": 100.0}, "partly_crystallised": false, "strongest_bragg_peak_of_the_cations": 0.257, "mean_atom_of_the_channel_faces": {"bonds_to_insulator_anions": 2.1, "bonds_to_insulator_cations": 0.0, "bonds_along_the_face": 0.0, "share_with_under_four_bonds": 0.0}, "largest_force_left_ev_angstrom": 0.08, "quench_ps": 14.4, "structure_from_learned_potential": {"lattice_angstrom": [[8.708, 4.354, 0.0], [-4.354, 8.708, 0.0], [0.0, 0.0, 34.738]], "sites_fractional": [["Si", 0.9974, 0.0057, 0.376], ["Si", 0.2904, 0.0994, 0.3739], ["Si", 0.225, 0.4093, 0.3764], ["Si", 0.5138, 0.5028, 0.3725], ["Si", 0.3926, 0.8, 0.3743], ["Si", 0.6973, 0.8826, 0.3809], ["Si", 0.5755, 0.1885, 0.3719], ["Si", 0.8638, 0.3014, 0.3777], ["Si", 0.7958, 0.6213, 0.3818], ["Si", 0.0999, 0.6996, 0.3746], ["C", 0.2476, 0.2541, 0.3449], ["C", 0.3424, 0.9497, 0.3438], ["C", 0.4518, 0.6523, 0.3436], ["C", 0.5477, 0.3467, 0.3427], ["C", 0.6437, 0.0408, 0.3454], ["C", 0.7484, 0.7512, 0.3435], ["C", 0.8433, 0.4542, 0.3466], ["C", 0.9432, 0.1575, 0.3465], ["C", 0.0469, 0.8525, 0.3453], ["C", 0.1533, 0.5484, 0.345], ["Si", 0.0949, 0.2042, 0.3141], ["Si", 0.1955, 0.8997, 0.3129], ["Si", 0.3013, 0.6001, 0.3128], ["Si", 0.3977, 0.2999, 0.3122], ["Si", 0.4972, 0.9963, 0.3132], ["Si", 0.6021, 0.7017, 0.3128], ["Si", 0.7009, 0.4011, 0.3131], ["Si", 0.7949, 0.098, 0.3142], ["Si", 0.8972, 0.8001, 0.3135], ["Si", 0.9968, 0.4977, 0.3149], ["C", 0.15, 0.05, 0.282], ["C", 0.45, 0.15, 0.282], ["C", 0.35, 0.45, 0.282], ["C", 0.65, 0.55, 0.282], ["C", 0.55, 0.85, 0.282], ["C", 0.85, 0.95, 0.282], ["C", 0.75, 0.25, 0.282], ["C", 0.05, 0.35, 0.282], ["C", 0.95, 0.65, 0.282], ["C", 0.25, 0.75, 0.282], ["Si", 0.0, 0.0, 0.2507], ["Si", 0.3, 0.1, 0.2507], ["Si", 0.2, 0.4, 0.2507], ["Si", 0.5, 0.5, 0.2507], ["Si", 0.4, 0.8, 0.2507], ["Si", 0.7, 0.9, 0.2507], ["Si", 0.6, 0.2, 0.2507], ["Si", 0.9, 0.3, 0.2507], ["Si", 0.8, 0.6, 0.2507], ["Si", 0.1, 0.7, 0.2507], ["C", 0.25, 0.25, 0.2193], ["C", 0.35, 0.95, 0.2193], ["C", 0.45, 0.65, 0.2193], ["C", 0.55, 0.35, 0.2193], ["C", 0.65, 0.05, 0.2193], ["C", 0.75, 0.75, 0.2193], ["C", 0.85, 0.45, 0.2193], ["C", 0.95, 0.15, 0.2193], ["C", 0.05, 0.85, 0.2193], ["C", 0.15, 0.55, 0.2193], ["Si", 0.1, 0.2, 0.188], ["Si", 0.2, 0.9, 0.188], ["Si", 0.3, 0.6, 0.188], ["Si", 0.4, 0.3, 0.188], ["Si", 0.5, 1.0, 0.188], ["Si", 0.6, 0.7, 0.188], ["Si", 0.7, 0.4, 0.188], ["Si", 0.8, 0.1, 0.188], ["Si", 0.9, 0.8, 0.188], ["Si", 1.0, 0.5, 0.188], ["C", 0.15, 0.05, 0.1567], ["C", 0.45, 0.15, 0.1567], ["C", 0.35, 0.45, 0.1567], ["C", 0.65, 0.55, 0.1567], ["C", 0.55, 0.85, 0.1567], ["C", 0.85, 0.95, 0.1567], ["C", 0.75, 0.25, 0.1567], ["C", 0.05, 0.35, 0.1567], ["C", 0.95, 0.65, 0.1567], ["C", 0.25, 0.75, 0.1567], ["Si", 0.0, 0.0, 0.1253], ["Si", 0.3, 0.1, 0.1253], ["Si", 0.2, 0.4, 0.1253], ["Si", 0.5, 0.5, 0.1253], ["Si", 0.4, 0.8, 0.1253], ["Si", 0.7, 0.9, 0.1253], ["Si", 0.6, 0.2, 0.1253], ["Si", 0.9, 0.3, 0.1253], ["Si", 0.8, 0.6, 0.1253], ["Si", 0.1, 0.7, 0.1253], ["C", 0.25, 0.25, 0.094], ["C", 0.35, 0.95, 0.094], ["C", 0.45, 0.65, 0.094], ["C", 0.55, 0.35, 0.094], ["C", 0.65, 0.05, 0.094], ["C", 0.75, 0.75, 0.094], ["C", 0.85, 0.45, 0.094], ["C", 0.95, 0.15, 0.094], ["C", 0.05, 0.85, 0.094], ["C", 0.15, 0.55, 0.094], ["Si", 0.1, 0.2011, 0.0628], ["Si", 0.1986, 0.9028, 0.0632], ["Si", 0.2997, 0.6026, 0.0625], ["Si", 0.4043, 0.3037, 0.0607], ["Si", 0.5016, 0.0024, 0.0627], ["Si", 0.5988, 0.6971, 0.0629], ["Si", 0.6965, 0.3961, 0.061], ["Si", 0.8011, 0.0967, 0.0628], ["Si", 0.9018, 0.7968, 0.0633], ["Si", 0.0005, 0.4986, 0.0628], ["C", 0.1506, 0.0526, 0.0314], ["C", 0.4574, 0.1529, 0.0284], ["C", 0.3516, 0.4571, 0.0293], ["C", 0.6445, 0.5473, 0.0289], ["C", 0.55, 0.8493, 0.0333], ["C", 0.8533, 0.9443, 0.0321], ["C", 0.7508, 0.2424, 0.0301], ["C", 0.0504, 0.35, 0.0309], ["C", 0.9506, 0.6472, 0.0315], ["C", 0.2473, 0.7552, 0.032], ["Si", 0.0009, 0.9983, 0.0011], ["Si", 0.2993, 0.1079, 0.0008], ["Si", 0.1996, 0.404, 0.0003], ["Si", 0.4861, 0.5325, 0.9948], ["Si", 0.3949, 0.8193, 0.0027], ["Si", 0.7056, 0.8789, 0.003], ["Si", 0.6198, 0.1666, 0.9951], ["Si", 0.9011, 0.2956, 0.0005], ["Si", 0.8021, 0.5917, 0.0011], ["Si", 0.0999, 0.7013, 0.001], ["O", 0.749, 0.7586, 0.4145], ["O", 0.7999, 0.2463, 0.5513], ["O", 0.6636, 0.2958, 0.485], ["Ga", 0.4022, 0.3754, 0.7279], ["O", 0.4619, 0.9382, 0.6915], ["O", 0.3548, 0.4265, 0.6312], ["Ga", 0.0196, 0.3119, 0.4604], ["Ga", 0.2447, 0.5301, 0.6653], ["O", 0.1229, 0.1482, 0.8214], ["Ga", 0.253, 0.0759, 0.4964], ["Ga", 0.9759, 0.5555, 0.6115], ["O", 0.4903, 0.4594, 0.9537], ["Ga", 0.9766, 0.2591, 0.8171], ["Ga", 0.8396, 0.8392, 0.4564], ["O", 0.1491, 0.5533, 0.9789], ["O", 0.1839, 0.197, 0.5979], ["O", 0.8925, 0.5208, 0.7252], ["Ga", 0.6456, 0.9142, 0.7069], ["Ga", 0.2735, 0.4538, 0.4577], ["Ga", 0.0632, 0.5668, 0.5227], ["O", 0.4345, 0.1481, 0.3966], ["O", 0.5094, 0.8089, 0.5131], ["O", 0.1519, 0.7742, 0.5319], ["Ga", 0.5862, 0.3618, 0.9195], ["O", 0.5591, 0.4749, 0.7114], ["Ga", 0.0649, 0.813, 0.6441], ["O", 0.3333, 0.0006, 0.5416], ["O", 0.6509, 0.5371, 0.3969], ["O", 0.2142, 0.0454, 0.7355], ["O", 0.6844, 0.7295, 0.7145], ["O", 0.3421, 0.8777, 0.6035], ["Ga", 0.3328, 0.0694, 0.5917], ["O", 0.2488, 0.2547, 0.9786], ["Ga", 0.5063, 0.284, 0.6416], ["O", 0.9389, 0.37, 0.6091], ["O", 0.0205, 0.8788, 0.4528], ["O", 0.9952, 0.1307, 0.6686], ["O", 0.6933, 0.7605, 0.5758], ["O", 0.162, 0.5981, 0.4761], ["O", 0.8734, 0.0175, 0.7276], ["O", 0.677, 0.984, 0.4595], ["O", 0.1599, 0.3822, 0.419], ["O", 0.636, 0.2384, 0.9542], ["O", 0.1357, 0.6404, 0.6302], ["O", 0.9078, 0.1594, 0.4734], ["Ga", 0.544, 0.6374, 0.6857], ["Ga", 0.3532, 0.8077, 0.5519], ["Ga", 0.197, 0.176, 0.7752], ["O", 0.8586, 0.9351, 0.5302], ["O", 0.4847, 0.1392, 0.6105], ["O", 0.9518, 0.1466, 0.9791], ["Ga", 0.7351, 0.1649, 0.4519], ["O", 0.0511, 0.2957, 0.7614], ["Ga", 0.1788, 0.2759, 0.5455], ["O", 0.9102, 0.3455, 0.4196], ["O", 0.0912, 0.4042, 0.6697], ["O", 0.4265, 0.2406, 0.6894], ["O", 0.9504, 0.4281, 0.5007], ["O", 0.5967, 0.0347, 0.7457], ["O", 0.4323, 0.135, 0.4813], ["O", 0.8186, 0.7028, 0.4915], ["Ga", 0.3559, 0.8526, 0.6556], ["Ga", 0.8632, 0.6814, 0.6986], ["O", 0.0056, 0.8021, 0.696], ["O", 0.1918, 0.2908, 0.4858], ["Ga", 0.7726, 0.4036, 0.5171], ["O", 0.9464, 0.8742, 0.6067], ["O", 0.8513, 0.445, 0.9786], ["O", 0.6022, 0.3692, 0.8704], ["O", 0.3757, 0.2334, 0.7626], ["Ga", 0.7242, 0.4303, 0.7406], ["O", 0.658, 0.0111, 0.9785], ["Ga", 0.9729, 0.8212, 0.5555], ["O", 0.7544, 0.7379, 0.9791], ["Ga", 0.8108, 0.133, 0.6812], ["O", 0.903, 0.401, 0.8416], ["O", 0.3467, 0.9609, 0.9789], ["O", 0.4412, 0.6863, 0.9782], ["Ga", 0.4975, 0.9516, 0.4776], ["O", 0.7973, 0.1818, 0.8084], ["O", 0.5264, 0.857, 0.398], ["Ga", 0.1617, 0.7901, 0.4737], ["O", 0.3784, 0.3091, 0.5472], ["O", 0.6508, 0.4392, 0.787], ["O", 0.1871, 0.9405, 0.6621], ["O", 0.1456, 0.0587, 0.3971], ["O", 0.1589, 0.4585, 0.5593], ["Ga", 0.6757, 0.7173, 0.523], ["O", 0.9639, 0.6416, 0.397], ["Ga", 0.7604, 0.3047, 0.6011], ["Ga", 0.5938, 0.6023, 0.5914], ["O", 0.4157, 0.6307, 0.5696], ["O", 0.0959, 0.1133, 0.5297], ["O", 0.9461, 0.6298, 0.5622], ["O", 0.3735, 0.462, 0.3962], ["O", 0.3012, 0.9181, 0.4672], ["Ga", 0.7609, 0.1221, 0.761], ["O", 0.6577, 0.5296, 0.5381], ["O", 0.589, 0.7069, 0.6386], ["O", 0.7649, 0.2579, 0.7228], ["O", 0.7443, 0.9502, 0.6623], ["O", 0.0505, 0.8499, 0.9792], ["Ga", 0.7571, 0.815, 0.6242], ["O", 0.7074, 0.231, 0.4], ["O", 0.8493, 0.9752, 0.3978], ["O", 0.2479, 0.484, 0.7211], ["O", 0.854, 0.6504, 0.6447], ["O", 0.6107, 0.4215, 0.6078], ["O", 0.2474, 0.7466, 0.3975], ["Ga", 0.0697, 0.2577, 0.6362], ["Ga", 0.7237, 0.3665, 0.8306], ["Ga", 0.4792, 0.3078, 0.5003], ["O", 0.4399, 0.4655, 0.476], ["Ga", 0.9052, 0.1105, 0.5254], ["O", 0.3593, 0.6795, 0.6785], ["Ga", 0.4119, 0.0879, 0.7236], ["Ga", 0.0609, 0.418, 0.7232], ["O", 0.7075, 0.229, 0.6463], ["Ga", 0.341, 0.4628, 0.5789], ["Ga", 0.0616, 0.9928, 0.7062]]}, "structure_after_r2scan": {"lattice_angstrom": [[8.708, 4.354, 0.0], [-4.354, 8.708, 0.0], [0.0, 0.0, 34.738]], "sites_fractional": [["Si", 0.0037, 0.0058, 0.3755], ["Si", 0.2947, 0.1009, 0.3737], ["Si", 0.2255, 0.4094, 0.377], ["Si", 0.5161, 0.5028, 0.3727], ["Si", 0.401, 0.802, 0.374], ["Si", 0.7034, 0.8826, 0.3812], ["Si", 0.5792, 0.1895, 0.3727], ["Si", 0.8679, 0.2937, 0.3784], ["Si", 0.7979, 0.6207, 0.3819], ["Si", 0.1002, 0.6986, 0.3741], ["C", 0.2489, 0.2554, 0.3452], ["C", 0.3455, 0.9494, 0.3441], ["C", 0.4533, 0.6524, 0.344], ["C", 0.5493, 0.3472, 0.3433], ["C", 0.6467, 0.0413, 0.3461], ["C", 0.7513, 0.751, 0.3438], ["C", 0.8478, 0.4514, 0.3485], ["C", 0.9458, 0.1555, 0.346], ["C", 0.0504, 0.8515, 0.3453], ["C", 0.1562, 0.5489, 0.3454], ["Si", 0.0964, 0.2041, 0.3139], ["Si", 0.1982, 0.8998, 0.3128], ["Si", 0.3028, 0.6004, 0.3128], ["Si", 0.3993, 0.3009, 0.3124], ["Si", 0.5002, 0.9971, 0.3133], ["Si", 0.6039, 0.7022, 0.3129], ["Si", 0.7027, 0.4003, 0.3136], ["Si", 0.7963, 0.098, 0.3141], ["Si", 0.8988, 0.8002, 0.3134], ["Si", 0.9984, 0.4972, 0.3151], ["C", 0.15, 0.05, 0.282], ["C", 0.45, 0.15, 0.282], ["C", 0.35, 0.45, 0.282], ["C", 0.65, 0.55, 0.282], ["C", 0.55, 0.85, 0.282], ["C", 0.85, 0.95, 0.282], ["C", 0.75, 0.25, 0.282], ["C", 0.05, 0.35, 0.282], ["C", 0.95, 0.65, 0.282], ["C", 0.25, 0.75, 0.282], ["Si", 0.0, 0.0, 0.2507], ["Si", 0.3, 0.1, 0.2507], ["Si", 0.2, 0.4, 0.2507], ["Si", 0.5, 0.5, 0.2507], ["Si", 0.4, 0.8, 0.2507], ["Si", 0.7, 0.9, 0.2507], ["Si", 0.6, 0.2, 0.2507], ["Si", 0.9, 0.3, 0.2507], ["Si", 0.8, 0.6, 0.2507], ["Si", 0.1, 0.7, 0.2507], ["C", 0.25, 0.25, 0.2193], ["C", 0.35, 0.95, 0.2193], ["C", 0.45, 0.65, 0.2193], ["C", 0.55, 0.35, 0.2193], ["C", 0.65, 0.05, 0.2193], ["C", 0.75, 0.75, 0.2193], ["C", 0.85, 0.45, 0.2193], ["C", 0.95, 0.15, 0.2193], ["C", 0.05, 0.85, 0.2193], ["C", 0.15, 0.55, 0.2193], ["Si", 0.1, 0.2, 0.188], ["Si", 0.2, 0.9, 0.188], ["Si", 0.3, 0.6, 0.188], ["Si", 0.4, 0.3, 0.188], ["Si", 0.5, 1.0, 0.188], ["Si", 0.6, 0.7, 0.188], ["Si", 0.7, 0.4, 0.188], ["Si", 0.8, 0.1, 0.188], ["Si", 0.9, 0.8, 0.188], ["Si", 1.0, 0.5, 0.188], ["C", 0.15, 0.05, 0.1567], ["C", 0.45, 0.15, 0.1567], ["C", 0.35, 0.45, 0.1567], ["C", 0.65, 0.55, 0.1567], ["C", 0.55, 0.85, 0.1567], ["C", 0.85, 0.95, 0.1567], ["C", 0.75, 0.25, 0.1567], ["C", 0.05, 0.35, 0.1567], ["C", 0.95, 0.65, 0.1567], ["C", 0.25, 0.75, 0.1567], ["Si", 0.0, 0.0, 0.1253], ["Si", 0.3, 0.1, 0.1253], ["Si", 0.2, 0.4, 0.1253], ["Si", 0.5, 0.5, 0.1253], ["Si", 0.4, 0.8, 0.1253], ["Si", 0.7, 0.9, 0.1253], ["Si", 0.6, 0.2, 0.1253], ["Si", 0.9, 0.3, 0.1253], ["Si", 0.8, 0.6, 0.1253], ["Si", 0.1, 0.7, 0.1253], ["C", 0.25, 0.25, 0.094], ["C", 0.35, 0.95, 0.094], ["C", 0.45, 0.65, 0.094], ["C", 0.55, 0.35, 0.094], ["C", 0.65, 0.05, 0.094], ["C", 0.75, 0.75, 0.094], ["C", 0.85, 0.45, 0.094], ["C", 0.95, 0.15, 0.094], ["C", 0.05, 0.85, 0.094], ["C", 0.15, 0.55, 0.094], ["Si", 0.1, 0.2008, 0.0627], ["Si", 0.1983, 0.9025, 0.0631], ["Si", 0.3013, 0.6019, 0.0618], ["Si", 0.4045, 0.3028, 0.0607], ["Si", 0.5009, 0.0009, 0.063], ["Si", 0.5991, 0.6983, 0.063], ["Si", 0.6965, 0.3973, 0.0611], ["Si", 0.8002, 0.0972, 0.0624], ["Si", 0.9018, 0.797, 0.0631], ["Si", 0.0005, 0.4989, 0.0627], ["C", 0.1499, 0.0523, 0.0315], ["C", 0.4545, 0.1492, 0.0301], ["C", 0.3566, 0.4558, 0.0279], ["C", 0.647, 0.55, 0.0301], ["C", 0.5499, 0.8495, 0.0331], ["C", 0.8532, 0.9447, 0.0323], ["C", 0.7475, 0.2436, 0.0294], ["C", 0.0507, 0.3503, 0.0311], ["C", 0.9507, 0.647, 0.0313], ["C", 0.2468, 0.7551, 0.0323], ["Si", 0.0006, 0.9978, 0.0013], ["Si", 0.2992, 0.1072, 0.0011], ["Si", 0.2007, 0.4039, 0.0004], ["Si", 0.4983, 0.5366, 0.9942], ["Si", 0.3937, 0.8188, 0.0029], ["Si", 0.7059, 0.881, 0.003], ["Si", 0.6089, 0.1647, 0.9966], ["Si", 0.9014, 0.2949, 0.001], ["Si", 0.8013, 0.5927, 0.0011], ["Si", 0.1001, 0.7013, 0.0012], ["O", 0.7569, 0.7589, 0.4154], ["O", 0.8634, 0.2439, 0.5548], ["O", 0.7101, 0.2868, 0.4887], ["Ga", 0.4779, 0.3574, 0.7322], ["O", 0.5344, 0.9183, 0.6963], ["O", 0.4189, 0.4065, 0.6338], ["Ga", 0.054, 0.311, 0.4623], ["Ga", 0.3153, 0.5097, 0.6692], ["O", 0.2038, 0.1307, 0.8265], ["Ga", 0.2993, 0.0413, 0.5015], ["Ga", 0.0417, 0.543, 0.6135], ["O", 0.5563, 0.4951, 0.9523], ["Ga", 0.0556, 0.2394, 0.8224], ["Ga", 0.8676, 0.8348, 0.454], ["O", 0.1488, 0.5529, 0.9793], ["O", 0.2456, 0.1853, 0.5991], ["O", 0.9678, 0.501, 0.7298], ["Ga", 0.7179, 0.8948, 0.7117], ["Ga", 0.308, 0.4483, 0.4566], ["Ga", 0.1216, 0.5687, 0.5248], ["O", 0.437, 0.1494, 0.3968], ["O", 0.562, 0.8003, 0.5175], ["O", 0.2134, 0.7521, 0.5419], ["Ga", 0.6255, 0.3612, 0.9238], ["O", 0.634, 0.4592, 0.7175], ["Ga", 0.1385, 0.793, 0.6498], ["O", 0.3855, 0.9816, 0.5461], ["O", 0.6521, 0.54, 0.3971], ["O", 0.2897, 0.0297, 0.7399], ["O", 0.7581, 0.7108, 0.7192], ["O", 0.4095, 0.8656, 0.6081], ["Ga", 0.3933, 0.0569, 0.5949], ["O", 0.2492, 0.2542, 0.9792], ["Ga", 0.5752, 0.2687, 0.6443], ["O", 0.0064, 0.3574, 0.6147], ["O", 0.0503, 0.8706, 0.4496], ["O", 0.0683, 0.1126, 0.672], ["O", 0.7509, 0.7527, 0.5812], ["O", 0.2118, 0.6023, 0.4763], ["O", 0.9533, 0.0018, 0.7323], ["O", 0.7211, 0.9854, 0.4631], ["O", 0.1639, 0.3898, 0.4206], ["O", 0.5688, 0.2332, 0.9565], ["O", 0.202, 0.6194, 0.635], ["O", 0.9537, 0.1528, 0.4785], ["Ga", 0.6152, 0.6196, 0.6908], ["Ga", 0.4052, 0.7893, 0.5565], ["Ga", 0.276, 0.1578, 0.7801], ["O", 0.9225, 0.9281, 0.5406], ["O", 0.5469, 0.1287, 0.6123], ["O", 0.9508, 0.1465, 0.9794], ["Ga", 0.7865, 0.1673, 0.4519], ["O", 0.1294, 0.2781, 0.7669], ["Ga", 0.2365, 0.2724, 0.544], ["O", 0.922, 0.2997, 0.4225], ["O", 0.1662, 0.3808, 0.675], ["O", 0.503, 0.2242, 0.6933], ["O", 0.9928, 0.437, 0.5009], ["O", 0.6736, 0.0184, 0.7498], ["O", 0.4682, 0.1187, 0.4845], ["O", 0.8608, 0.71, 0.4924], ["Ga", 0.4316, 0.8331, 0.6593], ["Ga", 0.9358, 0.6605, 0.7027], ["O", 0.0772, 0.7821, 0.7012], ["O", 0.2287, 0.303, 0.4873], ["Ga", 0.8212, 0.3964, 0.5203], ["O", 0.0166, 0.8566, 0.6139], ["O", 0.8483, 0.4427, 0.9786], ["O", 0.683, 0.3455, 0.877], ["O", 0.4539, 0.215, 0.7668], ["Ga", 0.8004, 0.4106, 0.7456], ["O", 0.6628, 0.0159, 0.9788], ["Ga", 0.0434, 0.8125, 0.5622], ["O", 0.7538, 0.7393, 0.9795], ["Ga", 0.8837, 0.1152, 0.6844], ["O", 0.9814, 0.3809, 0.8469], ["O", 0.3468, 0.9608, 0.9794], ["O", 0.435, 0.6845, 0.9785], ["Ga", 0.5463, 0.9402, 0.4812], ["O", 0.8769, 0.1625, 0.8127], ["O", 0.5336, 0.856, 0.3987], ["Ga", 0.2054, 0.778, 0.4559], ["O", 0.4329, 0.3029, 0.5475], ["O", 0.7305, 0.4146, 0.7925], ["O", 0.2614, 0.919, 0.6681], ["O", 0.1509, 0.059, 0.3966], ["O", 0.214, 0.4516, 0.5615], ["Ga", 0.7326, 0.7159, 0.5282], ["O", 0.9675, 0.6395, 0.3976], ["Ga", 0.8289, 0.2944, 0.6054], ["Ga", 0.6546, 0.5909, 0.5958], ["O", 0.4747, 0.617, 0.5757], ["O", 0.1531, 0.1074, 0.5305], ["O", 0.9991, 0.6202, 0.5658], ["O", 0.3758, 0.4625, 0.3971], ["O", 0.3453, 0.8966, 0.4693], ["Ga", 0.8395, 0.1041, 0.7652], ["O", 0.7133, 0.5262, 0.5424], ["O", 0.6557, 0.694, 0.6441], ["O", 0.8386, 0.239, 0.7264], ["O", 0.8152, 0.9336, 0.6675], ["O", 0.05, 0.8497, 0.9795], ["Ga", 0.8265, 0.7984, 0.6288], ["O", 0.7114, 0.2317, 0.4004], ["O", 0.8582, 0.9747, 0.3987], ["O", 0.3233, 0.464, 0.7256], ["O", 0.9208, 0.6318, 0.6491], ["O", 0.6812, 0.4118, 0.6139], ["O", 0.2518, 0.7469, 0.3996], ["Ga", 0.1392, 0.2424, 0.6393], ["Ga", 0.8013, 0.3458, 0.837], ["Ga", 0.5223, 0.2963, 0.4988], ["O", 0.4807, 0.4458, 0.4716], ["Ga", 0.959, 0.1004, 0.529], ["O", 0.43, 0.6592, 0.6826], ["Ga", 0.4875, 0.0704, 0.7275], ["Ga", 0.1363, 0.3978, 0.7279], ["O", 0.7766, 0.2076, 0.6492], ["Ga", 0.3968, 0.449, 0.5817], ["Ga", 0.1366, 0.9756, 0.7105]]}, "definitions": "The barrier for holes is the channel's valence edge less the insulator's, and that for electrons is the insulator's conduction edge less the channel's. By our own rule, the glass's valence edge passes over one filled level for every 20 anions, which in oxides usually puts it 0.2 to 0.7 eV under the highest, and with nitrogen can put it further. Its conduction edge passes over up to as many empty levels that are spread over fewer than ten atoms.", "run_times": ["r²SCAN and HSE06 on the channel's crystal in our DFT code (8 atoms): 9 s on 16 vCPUs (AMD EPYC).", "melt, quench and vibrations of the glass with PET-MAD, 6 runs (125 atoms): 2,142 to 2,286 s each on 4 vCPUs (AMD EPYC).", "r²SCAN relaxation of the glass in our DFT code, 6 runs (125 atoms): 135 to 645 s each on 16 vCPUs (AMD EPYC, Intel Xeon).", "levels of the glass in our DFT code, once with HSE06 and twice with dielectric-dependent PBE0, 6 runs (125 atoms): 434 to 827 s each on 16 vCPUs (AMD EPYC).", "melt and quench of the insulator on the channel with PET-MAD, 10 runs (250 atoms): 698 to 1,848 s each on 16 vCPUs (AMD EPYC, Intel Xeon).", "r²SCAN relaxation of the stack in our DFT code, 10 runs (250 atoms): 93 to 293 s each on 16 vCPUs (AMD EPYC, Intel Xeon)."]}